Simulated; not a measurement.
{"formula": "Au4BiSb", "space_group": "Amm2", "property": "relaxed structure and formation energy", "method": {"name": "r²SCAN", "program": "dft", "known_error": "On compounds other than oxides and halides in our tests, it missed measured formation enthalpies by 0.06 eV per atom and volumes by 1.6% on average. Its competing phases and elements may have used any of our builds. Put on one zero, their energies agreed within 0.13 meV per atom in nine of ten, but about one magnetic run in fifty ended in another state."}, "notes": ["A learned potential took the relaxation's first steps, and DFT finished it. No distortion of lower symmetry was looked for, except any that an order of spins or orbitals brings, so the crystal may be unstable against one.", "The values with spin–orbit coupling rest on a further run, with no atom moved. All the others leave it out. In our tests on four compounds of Pb, formation energies lay 0.12 eV per atom below measured enthalpies on average without the coupling, and 0.03 below with it.", "The hull is built from a list of measured and predicted phases of these elements, in the same method. Most of those were relaxed by a learned potential and then loosely by DFT, which in a few left the potential's cell as it was.", "In our tests the cohesive energies of 22 transition metals missed by 0.4 eV per atom on average, and a compound carries its elements' errors in proportion.", "Without spin–orbit coupling, which lowers free atoms of Tl, Pb, Bi and Po, the cohesive energy is too high.", "The states at the Fermi level are averaged over about 0.1 eV.", "The formation energy is relative to fcc Au, rhombohedral Bi and rhombohedral Sb.", "Our list of phases has no other structure of this formula, so none was compared."], "caution": "Some of these results are doubtful; see the notes after them.", "structure": {"cell": {"a": 6.862, "b": 7.24, "c": 5.572}, "sites": [["Au", "8f", 0.2672, 0.1958, 0], ["Bi", "2a", 0, 0, 0.3305], ["Sb", "2b", 0.5, 0, 0.662]], "relaxed_in": "r²SCAN", "before_relaxation": {"source": "a calculated one from the Alexandria database", "space_group": "Amm2", "cell": {"a": 6.7, "b": 7.439, "c": 5.69}, "sites": [["Au", "8f", 0.2655, 0.1957, 0], ["Bi", "2a", 0, 0, 0.3344], ["Sb", "2b", 0.5, 0, 0.6629]]}}, "values": {"formation_energy_eV_per_atom": 0.073, "energy_above_hull_meV_per_atom": 92, "cohesive_energy_eV_per_atom": 3.01, "band_gap_eV": 0.0, "states_at_fermi_level_per_eV_per_atom": 0.36, "unenhanced_sommerfeld_coefficient_mJ_per_K2_per_mol_of_atoms": 0.84, "density_g_per_cm3": 13.42, "volume_Å3_per_atom": 23.07, "magnetic_order": "none", "formation_energy_with_spin_orbit_eV_per_atom": 0.114, "band_gap_with_spin_orbit_eV": 0.0, "states_at_fermi_level_with_spin_orbit_per_eV_per_atom": 0.38, "dimensions_of_bonding": 3, "is_polar": true, "nearest_neighbours_Å": {"Au–Au": 2.84, "Au–Sb": 2.85, "Au–Bi": 2.96}, "neighbours": {"Au": "4 Au (1 at 2.84, 2 at 2.89 and 1 at 3.19 Å), 2 Sb at 2.85 and 2.87 Å and 2 Bi at 2.96 and 3.02 Å", "Bi": "8 Au (4 at 2.96 and 4 at 3.02 Å)", "Sb": "8 Au (4 at 2.85 and 4 at 2.87 Å)"}, "shortest_distances_of_other_pairs_Å": {"Bi–Sb": 3.9}, "lowest_mixture_of_other_formulas": [{"formula": "Au", "share_of_atoms": 0.417}, {"formula": "AuBi", "space_group": "P6_3/mmc", "share_of_atoms": 0.333, "formation_energy_eV_per_atom": -0.012, "structure_is_from": "Alexandria"}, {"formula": "AuSb2", "space_group": "Pa-3", "share_of_atoms": 0.25, "formation_energy_eV_per_atom": -0.059, "structure_is_from": "the Materials Project"}], "energy_above_that_mixture_meV_per_atom": 92}, "notes_on_the_results": {"notes": ["In a separate calculation of its elastic constants at 0 K, a strain lowered the structure's energy, so it came out mechanically unstable. These values are for it undistorted.", "No lower state came from starting with parallel spins."]}, "run_times": {"relaxation_and_ground_state": ["The learned potential PET-MAD, first guess at the structure, which DFT may not use (6 atoms): 12 s on 4 vCPUs (AMD EPYC).", "r²SCAN single point, 5 runs (6 atoms): from 8 s (60 k-points, spin-polarised) to 19 s (648 k-points) on 4 vCPUs, summing to 66 s.", "r²SCAN relaxation (6 atoms, 320 k-points, 6 steps): 9 s on 16 vCPUs (AMD EPYC).", "r²SCAN single point with band energies (6 atoms, 294 k-points, bands at 271 k-points): 23 s on 16 vCPUs (Intel Xeon).", "r²SCAN single point with density of states (6 atoms, 180 k-points, 1,440-point k-mesh for the density of states): 45 s on 4 vCPUs (AMD EPYC).", "r²SCAN+SOC single point with density of states (6 atoms, 180 k-points, 1,440-point k-mesh for the density of states): 82 s on 16 vCPUs (Intel Xeon).", "Together these used 39 vCPU-minutes."]}}